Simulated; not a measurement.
{"formula": "ThPa3O8", "space_group": "R-3m", "property": "optical response and colour of a metal", "method": {"name": "r²SCAN", "program": "dft", "known_error": "In our tests on 21 metals, its reflectance near 633 nm missed the measured one by 4 percentage points in the median, but by 19 to 28 in copper, TiN and AuAl₂, and in an earlier test by 38 in VN."}, "notes": ["The spectrum is that of independent particles, without local fields or spin–orbit coupling. The free electrons' damping isn't calculated, but taken as 0.1 eV. The transitions between bands are smeared by 0.1 eV, and their lifetimes, which would smooth peaks and dips, are left out.", "A reflectance is a flat surface's at normal incidence, and the colour is that of its mirror reflection in daylight. They and ε are means over polarisations. The film is free-standing and has that mean ε, and the sunlight is AM1.5G. The sphere is far smaller than the wavelength, and a value for a range is a mean over photon energy. The dip is the lowest clear local minimum from 390 to 750 nm, and its place is only rough.", "These are the figures of the magnetic order that is given, and can change much with that order. The plasma energy and colour can be far off if the moments are false. Correlation, which makes the electrons of a narrow f band heavier, is left out, so the real plasma energies are probably lower. r²SCAN misplaces the f levels of Pa, so the transitions from or to them are unreliable.", "The lowest plasmon is taken as the first energy at which ε₁ rises through zero with an ε₂ under 2, or under 5 if that zero is sharp. The strongest peak of energy loss can lie far higher. Over 8 eV ε₁ often grazes zero, so the plasmon can be many eV wide, and another zero could have counted. Its energy hasn't been tested against measurement.", "The remaining notes are on the crystal's structure and ground state.", "Few compounds of Pa have been made, so a missing competing phase is likelier than usual.", "A partly filled 5f shell has several states in r²SCAN, and a calculation can end in one that is up to 0.1 eV per atom above the lowest, with another gap and another ranking of the magnetic orders.", "r²SCAN can give a metal moments that are too large, or that the real one lacks, and can choose the wrong order."], "caution": "The crystal's structure or ground state is in some doubt; see the notes after the results.", "values": {"unscreened_plasma_energy_of_free_electrons_eV": 1.64, "least_unscreened_plasma_energy_over_polarisations_eV": 0.51, "polarisation_of_plasmon_and_onset": "across c", "lowest_plasmon_eV": 12.33, "interband_onset_eV": null, "reflectance_percent": {"450 nm": 9, "550 nm": 6, "633 nm": 10, "650 nm": 12}, "permittivity_at_633_nm": {"ε1": 1.3, "ε2": 1.6}, "dip_in_reflectance": {"wavelength_nm": 570, "reflectance_percent": 6}, "interband_ε2": {"0.5 eV": 9.4, "0.75 eV": 15, "1 eV": 8.7, "1.25 eV": 5.2, "1.5 eV": 3.4, "2 eV": 1.4, "3 eV": 0.38, "5 eV": 1.0}, "colour_CIELAB": {"L*": 31, "a*": 9, "b*": -8, "C*": 12}, "sunlight_absorbed_by_an_opaque_piece_percent": 77, "daylight_through_a_10_nm_film_percent": 89, "width_of_hyperbolic_range_eV": 0.04, "absorption_of_a_small_sphere_in_water_um2_per_um3": {"400 to 700 nm": 6.8, "700 to 1350 nm": 18}, "mean_interband_ε2_from_800_to_2500_nm": 8.8}, "structure": {"cell": {"a": 3.89, "c": 38.158}, "sites": [["Th", "3a", 0, 0, 0], ["Pa", "3b", 0, 0, 0.5], ["Pa", "6c", 0, 0, 0.2491], ["O", "6c", 0, 0, 0.0643], ["O", "6c", 0, 0, 0.1876], ["O", "6c", 0, 0, 0.3114], ["O", "6c", 0, 0, 0.4379]], "relaxed_in": "r²SCAN", "starting_structure": "a guess, made by putting other elements into another crystal's structure, and relaxing or resizing it with learned potentials"}, "ground_state": {"method": "r²SCAN", "program": "dft", "energy_above_hull_meV_per_atom": 14, "magnetic_order": "ferromagnetic", "kind_of_order_is_decided_in_this_method": false}, "notes_on_the_results": {"notes": ["The free electrons' plasma energy is 1.64 eV (2.0 across c and 0.5 along c). The plasmon is given for light polarised across c, where the crystal conducts best. That polarisation's ε₁ first rises through zero at 1.49 eV, but with an ε₂ of 2.7 that is too damped to count as a plasmon. With such a loss a zero counts only if its width is under a fifth of its energy, and this one's width is 0.80 eV. The lowest zero that is sharp, or has little loss, is the plasmon at 12.33 eV.", "Up to 8 eV, the mean ε₂ of the transitions between bands has local peaks of 16 at 0.7 eV and 5.1 at 5.8 eV. For light polarised across c, the ε₂ of the transitions between bands is already over 1 at 0.3 eV, the lowest energy that is looked at, so no onset is given. But it falls under 1 higher up. Counting only energies below 5 eV, it stays there longest from 2.16 eV, and that stretch ends at 4.98 eV. A clear window, in which it stays under 1 just above the plasmon, is looked for only where the plasmon lies under 5 eV.", "At 633 nm, depending on the polarisation, it reflects 7% across c and 15% along c, a contrast of 8 points.", "Between 0.5 and 5 eV, a small sphere of it in water absorbs with its most prominent peak at 1.32 eV, where its cross-section for each volume is 25 μm² per μm³ and ε is −1.6 + 3.8i for the polarisation that absorbs most. The sphere's plasmon needs ε₁ near −3.5 and a small ε₂.", "From 0.3 eV, the lowest energy that is looked at, to 1.49 eV, ε₁ is negative for one polarisation and positive for another, and that is the widest of several such stretches. But to count as hyperbolic it has to be larger in size than ε₂ in both, and no such range is 0.05 eV wide. Within that stretch it comes nearest at 0.33 eV, where ε is −25 + 22i across c and 8.8 + 7.9i along c.", "The remaining notes are on the crystal's structure and ground state.", "The ground state's moments on protactinium are the spins alone, without the orbital moments that spin–orbit coupling brings. The real moments on protactinium, and their order, may be quite different, or they may vanish.", "The magnetic order is undecided, since the lowest states are too close to rank with confidence.", "r²SCAN puts the filled 5f levels of protactinium too high and the empty ones too low, which can close a gap, and then makes its magnetic order unreliable. Such salts are usually insulators, so the real crystal may well have a gap.", "Spin–orbit coupling takes the ground state's density of states at the Fermi level from 0.44 to 0.77 per eV per atom. So large a change may come from a sharp peak, and is then unreliable.", "Spin–orbit coupling takes the ground state's largest spin moment from 0.72 to 0.39 μB."]}, "run_times": {"this_property": ["r²SCAN single point with independent-particle optics (12 atoms, 784 k-points, 100 empty bands, k·p interpolation between the k-points, spin-polarised): 35 min on 16 vCPUs (Intel Xeon)."]}}